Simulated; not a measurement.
{"formula": "FeNi5Al4", "space_group": "P4/mmm", "property": "optical response and colour of a metal", "method": {"name": "r²SCAN", "program": "dft", "known_error": "In our tests on 21 metals, its reflectance near 633 nm missed the measured one by 4 percentage points in the median, but by 19 to 28 in copper, TiN and AuAl₂, and in an earlier test by 38 in VN."}, "notes": ["The spectrum is that of independent particles, without local fields or spin–orbit coupling. The free electrons' damping isn't calculated, but taken as 0.1 eV. The transitions between bands are smeared by 0.1 eV, and their lifetimes, which would smooth peaks and dips, are left out.", "A reflectance is a flat surface's at normal incidence, and the colour is that of its mirror reflection in daylight. They and ε are means over polarisations. The film is free-standing and has that mean ε, and the sunlight is AM1.5G. The sphere is far smaller than the wavelength, and a value for a range is a mean over photon energy. The dip is the lowest clear local minimum from 390 to 750 nm, and its place is only rough.", "These are the figures of the magnetic order that is given, and can change much with that order. The plasma energy and colour can be far off if the moments are false.", "The lowest plasmon is taken as the first energy at which ε₁ rises through zero with an ε₂ under 2, or under 5 if that zero is sharp. The strongest peak of energy loss can lie far higher. Over 8 eV ε₁ often grazes zero, so the plasmon can be many eV wide, and another zero could have counted. Its energy hasn't been tested against measurement.", "The remaining notes are on the crystal's structure and ground state.", "r²SCAN puts the magnetic metals Cr, Fe and Co too low in energy beside many of their compounds, so one that has been made can seem unstable, most of all where that element is among its competing phases.", "r²SCAN can give a metal moments that are too large, or that the real one lacks, and can choose the wrong order."], "caution": "The crystal's structure or ground state is in some doubt; see the notes after the results.", "structure": {"cell": {"a": 2.858, "c": 14.325}, "sites": [["Fe", "1a", 0, 0, 0], ["Ni", "1d", 0.5, 0.5, 0.5], ["Ni", "2h", 0.5, 0.5, 0.0985], ["Ni", "2h", 0.5, 0.5, 0.2997], ["Al", "2g", 0, 0, 0.199], ["Al", "2g", 0, 0, 0.3997]], "relaxed_in": "r²SCAN", "starting_structure": "a calculated one from the Alexandria database"}, "values": {"unscreened_plasma_energy_of_free_electrons_eV": 5.89, "least_unscreened_plasma_energy_over_polarisations_eV": 5.3, "polarisation_of_plasmon_and_onset": "across c", "lowest_plasmon_eV": 17.55, "interband_onset_eV": null, "reflectance_percent": {"450 nm": 46, "550 nm": 41, "633 nm": 45, "650 nm": 47}, "permittivity_at_633_nm": {"ε1": -1.4, "ε2": 10}, "dip_in_reflectance": {"wavelength_nm": 560, "reflectance_percent": 41}, "interband_ε2": {"0.5 eV": 48, "0.75 eV": 26, "1 eV": 22, "1.25 eV": 13, "1.5 eV": 10, "2 eV": 9.8, "3 eV": 13, "5 eV": 8.5}, "plasmonic_quality_−ε1/ε2_at_633_nm": 0.14, "colour_CIELAB": {"L*": 71, "a*": 3, "b*": -4, "C*": 5}, "sunlight_absorbed_by_an_opaque_piece_percent": 39, "daylight_through_a_10_nm_film_percent": 37, "width_of_hyperbolic_range_eV": 0.0, "absorption_of_a_small_sphere_in_water_um2_per_um3": {"400 to 700 nm": 19, "700 to 1350 nm": 7.3}, "mean_interband_ε2_from_800_to_2500_nm": 21}, "ground_state": {"method": "r²SCAN", "program": "dft", "energy_above_hull_meV_per_atom": 32, "magnetic_order": "ferromagnetic", "kind_of_order_is_decided_in_this_method": false}, "notes_on_the_results": {"notes": ["The free electrons' plasma energy is 5.89 eV (6.2 across c and 5.3 along c). The plasmon is given for light polarised across c, where the crystal conducts best. That polarisation's ε₁ first rises through zero at 2.11 eV, but with an ε₂ of 11 that is too damped to count as a plasmon. The lowest zero that is sharp, or has little loss, is the plasmon at 17.55 eV.", "Up to 8 eV, the mean ε₂ of the transitions between bands has local peaks of 14 at 2.6 eV and 11 at 4.5 eV. For light polarised across c, the ε₂ of the transitions between bands is already over 1 at 0.3 eV, the lowest energy that is looked at, so no onset is given. A clear window, in which it stays under 1 just above the plasmon, is looked for only where the plasmon lies under 5 eV.", "At 633 nm, depending on the polarisation, it reflects 48% across c and 40% along c, a contrast of 8 points.", "Between 0.5 and 5 eV, a small sphere of it in water absorbs with its most prominent peak at 3.72 eV, where its cross-section for each volume is 46 μm² per μm³ and ε is −0.50 + 7.3i for the polarisation that absorbs most. The sphere's plasmon needs ε₁ near −3.5 and a small ε₂.", "From 4.65 eV to 5.30 eV, ε₁ is negative for one polarisation and positive for another, and that is the widest of several such stretches. But to count as hyperbolic it has to be larger in size than ε₂ in both, and no such range is 0.05 eV wide. Within that stretch it comes nearest at 4.73 eV, where ε is −0.56 + 9.8i across c and 0.45 + 7.7i along c.", "The remaining notes are on the crystal's structure and ground state.", "The magnetic order is undecided, since the lowest states are too close to rank with confidence."]}, "run_times": {"this_property": ["r²SCAN single point with independent-particle optics (10 atoms, 784 k-points, 133 bands, k·p interpolation between the k-points, spin-polarised): 3.9 min on 4 vCPUs (AMD EPYC)."]}}